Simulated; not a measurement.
{"formula": "RbMgInO3", "space_group": "Cmcm", "property": "Bader charges", "method": {"name": "r²SCAN, with Bader's analysis of the density", "program": "our DFT code", "known_error": "In our tests on over 100 crystals, our DFT code's and VASP's mean charges of an element differed by 0.01 e in the median, and by about 0.3 e at most, in perchlorates, where our DFT code's match a calculation with all the electrons."}, "notes": ["A Bader charge is not an oxidation state: in a salt it's usually smaller, and in an alloy it also counts how the atoms share the space.", "Our own script averages the atoms' charges, and gives any maximum of the density on a bond between two like atoms of a non-metal or metalloid to those atoms.", "The remaining notes are on the crystal's structure and ground state.", "The gap in r²SCAN is typically 20 to 30% too narrow, by our tests."], "structure": {"cell": {"a": 5.689, "b": 10.885, "c": 5.698}, "sites": [["Rb", "4c", 0, 0.247, 0.25], ["Mg", "4c", 0, 0.9349, 0.25], ["In", "4c", 0, 0.5701, 0.25], ["O", "4c", 0, 0.7562, 0.25], ["O", "8e", 0.2446, 0, 0]], "relaxed_in": "r²SCAN", "starting_structure": "a calculated one from the Alexandria database"}, "values": {"mean_charges_e": {"Rb": 0.8, "Mg": 1.75, "In": 1.84, "O": -1.46}, "mean_basin_volumes_Å3": {"Rb": 22.4, "Mg": 5.0, "In": 12.9, "O": 15.9}}, "ground_state": {"method": "r²SCAN", "program": "our DFT code", "energy_above_hull_meV_per_atom": 69, "magnetic_order": "none"}, "run_times": {"this_property": ["Our DFT code, r²SCAN single point with Bader charges (12 atoms, 240 k-points): 26 s on 4 vCPUs (Intel Xeon)."]}}